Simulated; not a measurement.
{"formula": "C4H12GaNO", "space_group": "P2_1/c", "property": "electric field gradients and quadrupole couplings", "method": {"name": "r²SCAN+rVV10", "program": "dft", "known_error": "In our tests on 74 crystals, 83 quadrupole couplings of various elements lay typically 10% from the measured ones, and within 25% four times in five, though small ones can be far off."}, "notes": ["The gradients are for atoms at rest. Vzz is the tensor's principal value of largest size. A coupling is the size of eQVzz/h, for the isotope's tabulated quadrupole moment Q (Stone, IAEA, INDC(NDS)-0833, 2021). A site's number counts its element's sites in the structure's order.", "Our tests had no ²H, and no ¹⁴N in a molecule. Where water or a CH₃, NH₃ or NH₄ group turns, a measured coupling is an average, and can be far smaller.", "The remaining notes are on the crystal's structure and ground state.", "In a crystal of molecules, the gap in r²SCAN+rVV10 was typically 35 to 45% narrower than by G₀W₀ in our tests."], "caution": "Some of these results are doubtful; see the notes after them.", "values": {"sites": {"N": {"Vzz_1e21_V_per_m2": -9.45, "asymmetry": 0.84, "isotope": "14N", "quadrupole_coupling_size_MHz": 4.67, "highest_NQR_line_MHz": 4.48}, "H1": {"Vzz_1e21_V_per_m2": 2.59, "asymmetry": 0.07, "isotope": "2H", "quadrupole_coupling_size_MHz": 0.179, "highest_NQR_line_MHz": 0.137}, "H2": {"Vzz_1e21_V_per_m2": 2.84, "asymmetry": 0.07, "isotope": "2H", "quadrupole_coupling_size_MHz": 0.196, "highest_NQR_line_MHz": 0.151}, "H3": {"Vzz_1e21_V_per_m2": 2.94, "asymmetry": 0.04, "isotope": "2H", "quadrupole_coupling_size_MHz": 0.203, "highest_NQR_line_MHz": 0.154}, "H4": {"Vzz_1e21_V_per_m2": 2.71, "asymmetry": 0.07, "isotope": "2H", "quadrupole_coupling_size_MHz": 0.188, "highest_NQR_line_MHz": 0.144}, "H5": {"Vzz_1e21_V_per_m2": 2.8, "asymmetry": 0.06, "isotope": "2H", "quadrupole_coupling_size_MHz": 0.193, "highest_NQR_line_MHz": 0.148}, "H6": {"Vzz_1e21_V_per_m2": 2.78, "asymmetry": 0.06, "isotope": "2H", "quadrupole_coupling_size_MHz": 0.192, "highest_NQR_line_MHz": 0.147}, "H7": {"Vzz_1e21_V_per_m2": 2.88, "asymmetry": 0.04, "isotope": "2H", "quadrupole_coupling_size_MHz": 0.199, "highest_NQR_line_MHz": 0.151}, "H8": {"Vzz_1e21_V_per_m2": 2.92, "asymmetry": 0.06, "isotope": "2H", "quadrupole_coupling_size_MHz": 0.202, "highest_NQR_line_MHz": 0.154}, "H9": {"Vzz_1e21_V_per_m2": 2.73, "asymmetry": 0.06, "isotope": "2H", "quadrupole_coupling_size_MHz": 0.189, "highest_NQR_line_MHz": 0.144}, "H10": {"Vzz_1e21_V_per_m2": 2.9, "asymmetry": 0.05, "isotope": "2H", "quadrupole_coupling_size_MHz": 0.2, "highest_NQR_line_MHz": 0.153}, "H11": {"Vzz_1e21_V_per_m2": 2.87, "asymmetry": 0.04, "isotope": "2H", "quadrupole_coupling_size_MHz": 0.199, "highest_NQR_line_MHz": 0.151}, "H12": {"Vzz_1e21_V_per_m2": 2.81, "asymmetry": 0.05, "isotope": "2H", "quadrupole_coupling_size_MHz": 0.194, "highest_NQR_line_MHz": 0.148}, "Ga": {"Vzz_1e21_V_per_m2": -18.1, "asymmetry": 0.65, "Vzz_axis": "at 80° to its shortest bond (to O)", "isotope": "69Ga", "quadrupole_coupling_size_MHz": 74.7, "highest_NQR_line_MHz": 39.9}, "C1": {"Vzz_1e21_V_per_m2": 3.04, "asymmetry": 0.08}, "C2": {"Vzz_1e21_V_per_m2": 2.93, "asymmetry": 0.05}, "C3": {"Vzz_1e21_V_per_m2": -0.93, "asymmetry": 0.31}, "C4": {"Vzz_1e21_V_per_m2": -0.83, "asymmetry": 0.35}, "O": {"Vzz_1e21_V_per_m2": 25.8, "asymmetry": 0.29, "isotope": "17O", "quadrupole_coupling_size_MHz": 16.0, "highest_NQR_line_MHz": 4.71}}}, "structure": {"cell": {"a": 6.869, "b": 8.519, "c": 11.316, "beta": 99.59}, "sites": [["N", "4e", 0.0656, 0.1118, 0.382], ["H", "4e", 0.0096, 0.7446, 0.276], ["H", "4e", 0.0529, 0.5393, 0.2907], ["H", "4e", 0.1238, 0.5869, 0.5065], ["H", "4e", 0.1935, 0.1108, 0.2256], ["H", "4e", 0.1688, 0.1581, 0.9122], ["H", "4e", 0.2147, 0.2168, 0.539], ["H", "4e", 0.3473, 0.5965, 0.6098], ["H", "4e", 0.3045, 0.0996, 0.7172], ["H", "4e", 0.3571, 0.1962, 0.4213], ["H", "4e", 0.3439, 0.6441, 0.4574], ["H", "4e", 0.4373, 0.5741, 0.261], ["H", "4e", 0.509, 0.0467, 0.6491], ["Ga", "4e", 0.2082, 0.626, 0.065], ["C", "4e", 0.0487, 0.1284, 0.2516], ["C", "4e", 0.2116, 0.2237, 0.4427], ["C", "4e", 0.2608, 0.6528, 0.5316], ["C", "4e", 0.3814, 0.4991, 0.1842], ["O", "4e", 0.1325, 0.5453, 0.9079]], "relaxed_in": "r²SCAN+rVV10", "starting_structure": "a measured one from the Crystallography Open Database"}, "ground_state": {"method": "r²SCAN+rVV10", "program": "dft", "energy_above_hull_meV_per_atom": 226, "magnetic_order": "none"}, "notes_on_the_results": {"notes": ["By Löwdin's projections, Ga's p orbital along the axis of Vzz holds 0.57 electrons, and the two across it 0.38 each on average. These counts move charge from anions to cations, so they compare only between sites with like neighbours, and to about 0.03 electron. In our tests an imbalance of under 0.2 electron followed the gradient poorly.", "Where the asymmetry is near 1, Vzz's sign and axis say little.", "The remaining notes are on the crystal's structure and ground state.", "Its volume ends 6% smaller than in the measured structure from which it began. The calculation leaves out thermal and zero-point expansion."]}, "run_times": {"this_property": ["r²SCAN+rVV10 single point with electric field gradients (76 atoms, 72 k-points): 43 s on 16 vCPUs (Intel Xeon).", "r²SCAN+rVV10 single point (76 atoms, 72 k-points): 30 s on 16 vCPUs (AMD EPYC).", "Together these used 19 vCPU-minutes."]}}